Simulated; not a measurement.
{"formula": "Cs4Pb3Cl10", "space_group": "I4/mmm", "property": "refractive index and optical absorption", "method": {"name": "r²SCAN with spin–orbit coupling, by independent particles, with the shift that would give HSE06's gap without the coupling, and without excitons, local fields or phonons", "program": "dft", "known_error": "In our tests it missed 15 measured gaps of compounds of Tl, Pb or Bi by 0.4 eV on average, mostly too low, and eight refractive indices were 4% too high."}, "notes": ["Each transition is smeared by 0.1 eV, which limits how well an onset is placed.", "If this is a halide perovskite, its gap with the coupling is far too narrow: in our tests by 0.5 eV with germanium, and in static cubic cells by 1.1 to 2.1 with tin and 1.5 with lead.", "The remaining notes are on the crystal's structure and ground state.", "Without spin–orbit coupling, the gap in r²SCAN+rVV10 of a halide of Tl or Pb is typically about 10% too narrow.", "With spin–orbit coupling a gap in r²SCAN+rVV10 is usually too narrow, so it needn't be nearer the real one than the gap without."], "caution": "Some of these results are doubtful; see the notes after them.", "values": {"refractive_index_at_long_wavelengths": 1.92, "electronic_permittivity": 3.67, "refractive_index_at_589_nm": 2.04, "refractive_index_at_589_nm_by_polarisation": {"across c": 2.05, "along c": 2.01}, "birefringence_at_long_wavelengths": 0.033, "birefringence_at_589_nm": 0.046, "abbe_number": null, "onset_of_direct_absorption_at_1_per_μm_eV": 1.87, "onset_above_band_gap_eV": 0.0, "onset_of_direct_absorption_at_10_per_μm_eV": 3.34, "direct_absorption_at_589_nm_per_μm": 2.7, "efficiency_of_an_ideal_solar_cell_0.5_μm_thick_by_direct_absorption_percent": 23.3}, "structure": {"cell": {"a": 5.616, "c": 39.421}, "sites": [["Cs", "4e", 0, 0, 0.3005], ["Cs", "4e", 0, 0, 0.4312], ["Pb", "2a", 0, 0, 0], ["Pb", "4e", 0, 0, 0.1439], ["Cl", "4c", 0, 0.5, 0], ["Cl", "4e", 0, 0, 0.0714], ["Cl", "4e", 0, 0, 0.2151], ["Cl", "8g", 0, 0.5, 0.1393]], "relaxed_in": "r²SCAN+rVV10", "starting_structure": "a calculated one from the Alexandria database"}, "ground_state": {"method": "r²SCAN+rVV10", "program": "dft", "energy_above_hull_meV_per_atom": 25, "magnetic_order": "none"}, "notes_on_the_results": {"notes": ["Every transition is moved up by 0.33 eV, which without the coupling would make the least direct gap 2.96 eV, as in HSE06. The coupling narrows r²SCAN's least direct gap by 1.09 eV, to 1.54 eV, which the shift makes 1.87 eV. It narrows r²SCAN's band gap by 1.09 eV, and the same change turns the 2.96 eV in HSE06 into 1.87 eV.", "The absorption at 589 nm is rough: near that height above the edge, a sum on this k-mesh without the coupling is up to 30% off the converged absorption. The absorption that is given below without the coupling is the converged one.", "Some polarisation reaches 1 per μm at 1.87 eV, and at 2.04 eV all of them do, a spread of 0.17 eV. By axis, it is first reached at 1.87 eV across c and 2.04 eV along c.", "Up to 9 eV, the mean ε₂, smoothed by 0.1 eV, has a peak of 3.1 at 5.0 eV.", "Light of 589 nm lies above the direct gap, so the index there is the real part of a complex one, which we haven't tested and which can change fast with the wavelength. The mean index rises by 0.0453 from 656 to 486 nm, for an Abbe number of 22.8, which doesn't count, since the crystal absorbs at or near those wavelengths.", "Sunlight (AM1.5G) offers 17.7 mA/cm² above the band gap of 1.87 eV, of which a film 500 nm thick on a mirror, with no reflection at its front, absorbs 16.1. With only the radiative loss of a perfect absorber with that gap, a film's efficiency would be 23.3%.", "Without the coupling, by the same functional and shift, absorption would reach 1 per μm at 2.96 eV, which is at its band gap of 2.96 eV; the spread between polarisations would be 0.35 eV; the index at 589 nm would be 1.95; the Abbe number would be 11.8; a film's efficiency would be 4.9%."]}, "run_times": {"this_property": ["r²SCAN single point, 2 runs (17 atoms): 14 s (25 k-points) and 28 s (81 k-points) on 4 vCPUs (Intel Xeon).", "r²SCAN single point with band energies (17 atoms, 25 k-points, bands at 30 k-points): 4 s on 16 vCPUs (AMD EPYC).", "r²SCAN single point with band energies, 3 runs (17 atoms, 25 k-points): from 17 s (bands at 5 k-points) to 26 s (bands at 7 k-points) on 4 vCPUs (Intel Xeon), summing to 67 s.", "HSE06 single point with band energies (17 atoms, 25 k-points, bands at 2 k-points): 13 s on 16 vCPUs (AMD EPYC).", "r²SCAN+SOC single point with band energies (17 atoms, 25 k-points, with a search for the band edges over many further k-points): 45 s on 16 vCPUs (Intel Xeon).", "r²SCAN+SOC single point with independent-particle optics (17 atoms, 49 k-points, 1,323-point k-mesh for the optics, 358 bands): 5.5 min on 16 vCPUs (AMD EPYC).", "r²SCAN single point with independent-particle optics (17 atoms, 49 k-points, 1,323-point k-mesh for the optics, 179 bands): 2.0 min on 16 vCPUs (Intel Xeon).", "r²SCAN single point with independent-particle optics (17 atoms, 25 k-points, 179 bands, k·p interpolation between the k-points): 71 s on 4 vCPUs (Intel Xeon).", "Together these used 2.5 vCPU-hours."]}}